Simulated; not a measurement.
{"formula": "LaAl3Ge2", "space_group": "P6_3/mmc", "property": "electric field gradients and quadrupole couplings", "method": {"name": "r²SCAN", "program": "dft", "known_error": "In our tests on 74 crystals, 83 quadrupole couplings of various elements lay typically 10% from the measured ones, and within 25% four times in five, though small ones can be far off."}, "notes": ["The gradients are for atoms at rest. Vzz is the tensor's principal value of largest size. A coupling is the size of eQVzz/h, for the isotope's tabulated quadrupole moment Q (Stone, IAEA, INDC(NDS)-0833, 2021). A site's number counts its element's sites in the structure's order."], "caution": "Some of these results are doubtful; see the notes after them.", "values": {"sites": {"La": {"Vzz_1e21_V_per_m2": -4.36, "asymmetry": 0.0, "isotope": "139La", "quadrupole_coupling_size_MHz": 21.7, "highest_NQR_line_MHz": 4.66}, "Al1": {"Vzz_1e21_V_per_m2": -1.71, "asymmetry": 0.0, "Vzz_axis": "along c", "isotope": "27Al", "quadrupole_coupling_size_MHz": 6.06, "highest_NQR_line_MHz": 1.82}, "Al2": {"Vzz_1e21_V_per_m2": -0.57, "asymmetry": 0.0, "Vzz_axis": "along c (towards a neighbouring Ge)", "isotope": "27Al", "quadrupole_coupling_size_MHz": 2.01, "highest_NQR_line_MHz": 0.603}, "Ge": {"Vzz_1e21_V_per_m2": -6.7, "asymmetry": 0.0, "isotope": "73Ge", "quadrupole_coupling_size_MHz": 31.8, "highest_NQR_line_MHz": 5.3}}}, "structure": {"cell": {"a": 4.556, "c": 13.386}, "sites": [["La", "2b", 0, 0, 0.25], ["Al", "2a", 0, 0, 0], ["Al", "4f", "1/3", "2/3", 0.0879], ["Ge", "4f", "1/3", "2/3", 0.6063]], "relaxed_in": "r²SCAN", "starting_structure": "a calculated one from the Alexandria database"}, "ground_state": {"method": "r²SCAN", "program": "dft", "energy_above_hull_meV_per_atom": 112, "magnetic_order": "none"}, "notes_on_the_results": {"notes": ["By Löwdin's projections, Al1's p orbital along the axis of Vzz holds 0.69 electrons, and the two across it 0.59 each on average; Al2's p orbital along the axis of Vzz holds 0.69 electrons, and the two across it 0.65 each on average. These counts move charge from anions to cations, so they compare only between sites with like neighbours, and to about 0.03 electron. In our tests an imbalance of under 0.2 electron followed the gradient poorly.", "At La and Ge, a coarser mesh of k-points may change the gradient by up to a quarter, or by 0.04 × 10²¹ V/m² where it is small."]}, "run_times": {"this_property": ["r²SCAN single point with electric field gradients (12 atoms, 980 k-points): 9 s on 16 vCPUs (AMD EPYC).", "r²SCAN single point with electric field gradients (12 atoms, 484 k-points): 13 s on 4 vCPUs (AMD EPYC).", "r²SCAN single point (12 atoms, 484 k-points): 21 s on 4 vCPUs (AMD EPYC).", "Together these used 4.7 vCPU-minutes."]}}